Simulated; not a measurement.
{"material": "amorphous Sc₀.₉Si₀.₁O₁.₅₅ on SiGe₃", "family": "amorphous insulators on silicon, germanium and other cubic channels", "design": {"channel": "SiGe3", "host": "Sc", "guest": "Si", "share": 0.1, "nitrogen": 0}, "what": "one periodic stack of amorphous Sc₀.₉Si₀.₁O₁.₅₅ and SiGe₃(001), with two interfaces", "formula": "Sc46Ge64O95Si29", "method": "A stack is periodic, with two abrupt interfaces on SiGe₃(001), and has no native oxide, interlayer, hydrogen or fixed charge. The insulator has just enough extra anions to take the electrons of the faces' cut bonds. The channel is an unstrained, ordered cell of eight atoms, and not a random alloy. The insulator was melted and quenched between the faces by the learned potential PET-MAD, with every mass set to 25 u, under restraints that keep the channel whole, its back bonds free of anions, the anions apart and the film unpolarised. Then r²SCAN relaxed it for up to about eight steps at one k-point, with the channel's inner planes held, and lined up the two sides by the potentials at their atoms. The insulator's edges are medians over 6 cells of the glass alone, which PET-MAD quenched and r²SCAN relaxed. They are from PBE0 with 1/ε∞ of exact exchange, in one snapshot of PET-MAD's zero-point and 300 K vibrations. The channel's edges are HSE06's at r²SCAN's lattice, with the valence edge raised as spin–orbit coupling raises r²SCAN's. The code is our DFT code, but for the channel's lattice and spin–orbit shift and the glass's ε∞, which are VASP's.", "check_against_measurements": {"summary": "This method failed its check, against internal photoemission from one group on 12 channels and photoemission from seven groups on silicon. Between channels, a change in the insulator's conduction edge over the channel's valence edge was 0.68 eV off (root mean square), where 0.5 was allowed and predicting no change gives 0.70. A change of insulator was 0.69 eV off for electrons, against 0.64, and 0.87 for holes, against 0.92. Without silica, both were about twice as far off as predicting no change. Against internal photoemission, the conduction edges of insulators other than silica lay 0.5 eV too low on silicon, on average, and 0.5 eV too high on germanium. Barriers for holes were 0.7 eV too high on average, and Al₂O₃'s and HfO₂'s on silicon 0.9 to 2.3 eV too high. Nine of the alloy channels weren't compared, SiGe among them. The channel's gap, which the barrier for electrons subtracts, is unchecked, as are the density, the permittivity and the bonds.", "properties": {}}, "caveats": ["The potential feels no long-range field, and it sets where the ions near the interface end up, and so the interface's dipole. Melting eight pairs again in r²SCAN moved their mean barriers by up to 0.7 eV, and the standard errors leave that out.", "A stack has a gap if r²SCAN gives it over 0.3 eV at its one k-point. The others are averaged in, and the mean is unsound if they are the majority.", "By our own rule, a cell is partly crystallised if its cations' strongest Bragg peak is over half a perfect crystal's. Glassy ones have 0.15 to 0.4 of it, and some lie between.", "The hybrid's gaps of these glasses can miss those of real films by about 2 eV either way. Silica's is 9.9 eV against a measured 8.9 (Afanas'ev and Stesmans, 2000)."], "this_stack": {"electron_barrier_ev": 2.815, "hole_barrier_ev": 2.533, "r2scan_gap_at_one_k_point_ev": 0.765}, "mean_of_all_stacks": {"electron_barrier_ev": 2.644, "hole_barrier_ev": 2.704, "percent_with_a_gap": 80.0}, "partly_crystallised": false, "strongest_bragg_peak_of_the_cations": 0.196, "mean_atom_of_the_channel_faces": {"bonds_to_insulator_anions": 1.938, "bonds_to_insulator_cations": 0.0, "bonds_along_the_face": 0.0, "share_with_under_four_bonds": 0.062}, "largest_force_left_ev_angstrom": 0.136, "quench_ps": 14.1, "structure_from_learned_potential": {"lattice_angstrom": [[11.229, 0.0, 0.0], [0.0, 11.229, 0.0], [0.0, 0.0, 32.256]], "sites_fractional": [["Ge", 0.9743, 0.9672, 0.4358], ["Ge", 0.2591, 0.2529, 0.4281], ["Ge", 0.988, 0.4721, 0.4371], ["Ge", 0.2652, 0.7592, 0.4337], ["Ge", 0.4761, 0.9714, 0.4382], ["Ge", 0.7763, 0.2562, 0.4415], ["Ge", 0.4685, 0.4774, 0.4435], ["Ge", 0.7627, 0.7541, 0.4371], ["Ge", 0.3811, 0.1147, 0.3898], ["Ge", 0.375, 0.6145, 0.3924], ["Ge", 0.8686, 0.1164, 0.3925], ["Ge", 0.8741, 0.6159, 0.3935], ["Si", 0.1238, 0.3731, 0.3891], ["Si", 0.1242, 0.8721, 0.392], ["Si", 0.6253, 0.3716, 0.4001], ["Si", 0.6258, 0.8725, 0.3944], ["Si", 0.2459, 0.9973, 0.3489], ["Si", 0.2467, 0.4982, 0.3483], ["Si", 0.7434, 0.9955, 0.3495], ["Si", 0.7431, 0.494, 0.3519], ["Ge", 0.9973, 0.2449, 0.3489], ["Ge", 0.9997, 0.7461, 0.3496], ["Ge", 0.5068, 0.2514, 0.3508], ["Ge", 0.5018, 0.7477, 0.3503], ["Ge", 0.1264, 0.1236, 0.3046], ["Ge", 0.3736, 0.3764, 0.3046], ["Ge", 0.1264, 0.6236, 0.3046], ["Ge", 0.3736, 0.8764, 0.3046], ["Ge", 0.6264, 0.1236, 0.3046], ["Ge", 0.8736, 0.3764, 0.3046], ["Ge", 0.6264, 0.6236, 0.3046], ["Ge", 0.8736, 0.8764, 0.3046], ["Ge", 0.0014, 0.9986, 0.2601], ["Ge", 0.2486, 0.2514, 0.2601], ["Ge", 0.0014, 0.4986, 0.2601], ["Ge", 0.2486, 0.7514, 0.2601], ["Ge", 0.5014, 0.9986, 0.2601], ["Ge", 0.7486, 0.2514, 0.2601], ["Ge", 0.5014, 0.4986, 0.2601], ["Ge", 0.7486, 0.7514, 0.2601], ["Ge", 0.3736, 0.1236, 0.2166], ["Ge", 0.3736, 0.6236, 0.2166], ["Ge", 0.8736, 0.1236, 0.2166], ["Ge", 0.8736, 0.6236, 0.2166], ["Si", 0.1264, 0.3764, 0.2166], ["Si", 0.1264, 0.8764, 0.2166], ["Si", 0.6264, 0.3764, 0.2166], ["Si", 0.6264, 0.8764, 0.2166], ["Si", 0.2486, 0.9986, 0.1741], ["Si", 0.2486, 0.4986, 0.1741], ["Si", 0.7486, 0.9986, 0.1741], ["Si", 0.7486, 0.4986, 0.1741], ["Ge", 0.0014, 0.2514, 0.1741], ["Ge", 0.0014, 0.7514, 0.1741], ["Ge", 0.5014, 0.2514, 0.1741], ["Ge", 0.5014, 0.7514, 0.1741], ["Ge", 0.1264, 0.1236, 0.1305], ["Ge", 0.3736, 0.3764, 0.1305], ["Ge", 0.1264, 0.6236, 0.1305], ["Ge", 0.3736, 0.8764, 0.1305], ["Ge", 0.6264, 0.1236, 0.1305], ["Ge", 0.8736, 0.3764, 0.1305], ["Ge", 0.6264, 0.6236, 0.1305], ["Ge", 0.8736, 0.8764, 0.1305], ["Ge", 0.0, 0.0027, 0.0825], ["Ge", 0.247, 0.255, 0.0865], ["Ge", 0.9987, 0.5031, 0.0857], ["Ge", 0.246, 0.7583, 0.0875], ["Ge", 0.504, 0.9968, 0.087], ["Ge", 0.7543, 0.2541, 0.081], ["Ge", 0.504, 0.5023, 0.0836], ["Ge", 0.7495, 0.7525, 0.0828], ["Ge", 0.3668, 0.1164, 0.047], ["Ge", 0.3804, 0.6448, 0.0454], ["Ge", 0.8849, 0.127, 0.0329], ["Ge", 0.8788, 0.6273, 0.0383], ["Si", 0.1404, 0.3961, 0.0445], ["Si", 0.1379, 0.8863, 0.0412], ["Si", 0.6405, 0.3955, 0.0365], ["Si", 0.6304, 0.8853, 0.0402], ["Si", 0.283, 0.9809, 0.9956], ["Si", 0.2378, 0.5489, 0.0029], ["Si", 0.7184, 0.0316, 0.9932], ["Si", 0.811, 0.4822, 0.9864], ["Ge", 0.0308, 0.2781, 0.9948], ["Ge", 0.024, 0.7503, 0.9984], ["Ge", 0.504, 0.2429, 0.0104], ["Ge", 0.4986, 0.766, 0.9951], ["O", 0.9427, 0.4742, 0.579], ["Sc", 0.9864, 0.0417, 0.6049], ["Sc", 0.3525, 0.7105, 0.784], ["O", 0.2487, 0.6053, 0.7515], ["Sc", 0.4551, 0.1207, 0.5326], ["O", 0.0515, 0.5124, 0.4863], ["O", 0.2816, 0.3947, 0.8037], ["O", 0.4452, 0.6215, 0.6336], ["O", 0.9013, 0.0468, 0.8758], ["O", 0.194, 0.1587, 0.4638], ["O", 0.1707, 0.1947, 0.8685], ["O", 0.4787, 0.1819, 0.5923], ["O", 0.1175, 0.8651, 0.8733], ["Si", 0.7344, 0.1119, 0.7621], ["Sc", 0.9486, 0.8618, 0.8954], ["O", 0.7961, 0.2151, 0.7344], ["Sc", 0.8538, 0.8359, 0.7717], ["O", 0.6542, 0.0226, 0.6131], ["Sc", 0.0779, 0.3641, 0.5618], ["Si", 0.6218, 0.4118, 0.869], ["O", 0.377, 0.9336, 0.6385], ["O", 0.1317, 0.6332, 0.9846], ["Sc", 0.3392, 0.4452, 0.7463], ["O", 0.0385, 0.7522, 0.7882], ["O", 0.4444, 0.7967, 0.7344], ["O", 0.4691, 0.5279, 0.4949], ["O", 0.615, 0.1395, 0.9894], ["O", 0.2419, 0.0371, 0.7252], ["Sc", 0.9871, 0.1896, 0.8431], ["O", 0.2051, 0.6931, 0.4792], ["Sc", 0.1092, 0.433, 0.6672], ["O", 0.0861, 0.9625, 0.5568], ["O", 0.9304, 0.7023, 0.8719], ["O", 0.3253, 0.5001, 0.968], ["O", 0.0016, 0.1993, 0.5499], ["O", 0.4955, 0.3407, 0.7183], ["O", 0.1148, 0.0593, 0.8081], ["Sc", 0.4606, 0.7882, 0.6131], ["Sc", 0.0886, 0.6657, 0.7362], ["Sc", 0.6235, 0.5966, 0.6413], ["O", 0.0802, 0.5368, 0.8776], ["Sc", 0.4321, 0.1623, 0.7407], ["O", 0.83, 0.7485, 0.5641], ["Sc", 0.282, 0.21, 0.5975], ["O", 0.4694, 0.5567, 0.7836], ["O", 0.2693, 0.8718, 0.8012], ["Sc", 0.1931, 0.1721, 0.6878], ["O", 0.2771, 0.2655, 0.7376], ["O", 0.044, 0.7034, 0.5387], ["O", 0.1568, 0.0819, 0.6298], ["O", 0.7017, 0.6836, 0.4797], ["O", 0.4364, 0.1197, 0.8896], ["Sc", 0.4416, 0.4237, 0.9327], ["Sc", 0.7995, 0.4154, 0.6094], ["Sc", 0.951, 0.8701, 0.5285], ["O", 0.8362, 0.3936, 0.6709], ["O", 0.8543, 0.174, 0.6162], ["O", 0.5231, 0.5117, 0.886], ["O", 0.3414, 0.3722, 0.4551], ["O", 0.5173, 0.0315, 0.4853], ["O", 0.7034, 0.7333, 0.7568], ["Sc", 0.1105, 0.6941, 0.8477], ["Sc", 0.4265, 0.3787, 0.6584], ["O", 0.7593, 0.1781, 0.4874], ["O", 0.1136, 0.5857, 0.6299], ["O", 0.2438, 0.0539, 0.9555], ["Sc", 0.6835, 0.3418, 0.7], ["Sc", 0.5622, 0.3552, 0.575], ["O", 0.8156, 0.1159, 0.8059], ["O", 0.4356, 0.2585, 0.96], ["O", 0.3852, 0.8838, 0.9869], ["O", 0.6249, 0.3128, 0.9072], ["Sc", 0.348, 0.4064, 0.522], ["O", 0.6471, 0.5538, 0.7006], ["O", 0.0397, 0.8604, 0.6248], ["O", 0.2257, 0.2775, 0.5389], ["O", 0.5414, 0.3465, 0.8326], ["O", 0.723, 0.0058, 0.9446], ["O", 0.1489, 0.3302, 0.6161], ["O", 0.292, 0.643, 0.839], ["Si", 0.7571, 0.0946, 0.6411], ["Sc", 0.2919, 0.1916, 0.9195], ["Sc", 0.3834, 0.4889, 0.841], ["O", 0.9576, 0.3346, 0.8758], ["Sc", 0.141, 0.1086, 0.5194], ["O", 0.7404, 0.4758, 0.8527], ["O", 0.3184, 0.3741, 0.8935], ["Sc", 0.983, 0.8723, 0.6844], ["O", 0.3819, 0.4151, 0.5908], ["Si", 0.7867, 0.0247, 0.8456], ["O", 0.5953, 0.7901, 0.5722], ["Sc", 0.8898, 0.5261, 0.884], ["O", 0.7271, 0.3012, 0.5667], ["O", 0.9196, 0.7287, 0.7109], ["O", 0.9652, 0.9502, 0.7405], ["O", 0.8881, 0.3632, 0.4562], ["O", 0.8783, 0.8493, 0.46], ["Sc", 0.2804, 0.5818, 0.6053], ["O", 0.818, 0.6086, 0.6363], ["O", 0.1218, 0.2894, 0.9498], ["O", 0.6233, 0.7943, 0.6558], ["O", 0.6021, 0.3968, 0.6404], ["O", 0.2964, 0.0601, 0.5562], ["Sc", 0.9403, 0.3335, 0.7403], ["O", 0.0566, 0.2756, 0.6965], ["Sc", 0.2267, 0.9851, 0.846], ["O", 0.0144, 0.5058, 0.7175], ["O", 0.3589, 0.2071, 0.6591], ["O", 0.8485, 0.9848, 0.5625], ["Sc", 0.502, 0.0828, 0.6455], ["O", 0.9716, 0.8224, 0.9546], ["Sc", 0.8228, 0.1682, 0.5445], ["O", 0.2961, 0.7559, 0.5891], ["Sc", 0.8433, 0.5631, 0.6985], ["O", 0.2064, 0.5305, 0.5435], ["Sc", 0.7372, 0.8628, 0.6038], ["O", 0.6637, 0.1675, 0.67], ["O", 0.6591, 0.0745, 0.8629], ["Sc", 0.1277, 0.9314, 0.7639], ["O", 0.1581, 0.8207, 0.7094], ["O", 0.3691, 0.8621, 0.4543], ["Sc", 0.5164, 0.1695, 0.8324], ["Sc", 0.212, 0.9154, 0.5984], ["O", 0.2831, 0.4575, 0.6813], ["O", 0.0311, 0.2809, 0.79], ["Sc", 0.5978, 0.1369, 0.9207], ["O", 0.4866, 0.0171, 0.7057], ["O", 0.8444, 0.9783, 0.6531], ["Sc", 0.6813, 0.6648, 0.5399], ["O", 0.8042, 0.5349, 0.9408], ["O", 0.8015, 0.8897, 0.8297], ["Si", 0.1277, 0.6156, 0.5115], ["Sc", 0.1233, 0.3744, 0.8929], ["Sc", 0.6076, 0.8511, 0.7183], ["O", 0.0166, 0.0032, 0.4863], ["O", 0.7268, 0.9729, 0.746], ["Sc", 0.9665, 0.6454, 0.5976], ["O", 0.597, 0.1498, 0.7739], ["O", 0.6572, 0.5275, 0.5783], ["O", 0.8985, 0.3687, 0.9871], ["O", 0.3695, 0.1344, 0.8009], ["Sc", 0.335, 0.9025, 0.7013], ["Sc", 0.6454, 0.5656, 0.7631], ["O", 0.7847, 0.4535, 0.7497], ["O", 0.4826, 0.2912, 0.5222], ["Sc", 0.2104, 0.2336, 0.7951]]}, "structure_after_r2scan": {"lattice_angstrom": [[11.229, 0.0, 0.0], [0.0, 11.229, 0.0], [0.0, 0.0, 32.256]], "sites_fractional": [["Ge", 0.9651, 0.9687, 0.4313], ["Ge", 0.2659, 0.2481, 0.4318], ["Ge", 0.9813, 0.469, 0.4347], ["Ge", 0.2572, 0.7625, 0.432], ["Ge", 0.4726, 0.9711, 0.4377], ["Ge", 0.7687, 0.2575, 0.4375], ["Ge", 0.4622, 0.4824, 0.4422], ["Ge", 0.7562, 0.754, 0.4361], ["Ge", 0.3804, 0.1154, 0.3893], ["Ge", 0.3685, 0.6174, 0.3917], ["Ge", 0.8616, 0.1178, 0.3895], ["Ge", 0.8711, 0.617, 0.393], ["Si", 0.1221, 0.3637, 0.392], ["Si", 0.1193, 0.8741, 0.3906], ["Si", 0.6199, 0.3746, 0.3992], ["Si", 0.6221, 0.8734, 0.3943], ["Si", 0.245, 0.9981, 0.3481], ["Si", 0.2438, 0.4928, 0.3491], ["Si", 0.7398, 0.9937, 0.3479], ["Si", 0.7417, 0.4946, 0.3508], ["Ge", 0.9971, 0.2438, 0.3482], ["Ge", 0.9982, 0.745, 0.3486], ["Ge", 0.5055, 0.2516, 0.3495], ["Ge", 0.4999, 0.7475, 0.3497], ["Ge", 0.1264, 0.1236, 0.3046], ["Ge", 0.3736, 0.3764, 0.3046], ["Ge", 0.1264, 0.6236, 0.3046], ["Ge", 0.3736, 0.8764, 0.3046], ["Ge", 0.6264, 0.1236, 0.3046], ["Ge", 0.8736, 0.3764, 0.3046], ["Ge", 0.6264, 0.6236, 0.3046], ["Ge", 0.8736, 0.8764, 0.3046], ["Ge", 0.0014, 0.9986, 0.2601], ["Ge", 0.2486, 0.2514, 0.2601], ["Ge", 0.0014, 0.4986, 0.2601], ["Ge", 0.2486, 0.7514, 0.2601], ["Ge", 0.5014, 0.9986, 0.2601], ["Ge", 0.7486, 0.2514, 0.2601], ["Ge", 0.5014, 0.4986, 0.2601], ["Ge", 0.7486, 0.7514, 0.2601], ["Ge", 0.3736, 0.1236, 0.2166], ["Ge", 0.3736, 0.6236, 0.2166], ["Ge", 0.8736, 0.1236, 0.2166], ["Ge", 0.8736, 0.6236, 0.2166], ["Si", 0.1264, 0.3764, 0.2166], ["Si", 0.1264, 0.8764, 0.2166], ["Si", 0.6264, 0.3764, 0.2166], ["Si", 0.6264, 0.8764, 0.2166], ["Si", 0.2486, 0.9986, 0.1741], ["Si", 0.2486, 0.4986, 0.1741], ["Si", 0.7486, 0.9986, 0.1741], ["Si", 0.7486, 0.4986, 0.1741], ["Ge", 0.0014, 0.2514, 0.1741], ["Ge", 0.0014, 0.7514, 0.1741], ["Ge", 0.5014, 0.2514, 0.1741], ["Ge", 0.5014, 0.7514, 0.1741], ["Ge", 0.1264, 0.1236, 0.1305], ["Ge", 0.3736, 0.3764, 0.1305], ["Ge", 0.1264, 0.6236, 0.1305], ["Ge", 0.3736, 0.8764, 0.1305], ["Ge", 0.6264, 0.1236, 0.1305], ["Ge", 0.8736, 0.3764, 0.1305], ["Ge", 0.6264, 0.6236, 0.1305], ["Ge", 0.8736, 0.8764, 0.1305], ["Ge", 0.9975, 0.0028, 0.0826], ["Ge", 0.2457, 0.2553, 0.0868], ["Ge", 0.9979, 0.5027, 0.0854], ["Ge", 0.242, 0.7623, 0.0883], ["Ge", 0.4995, 0.9997, 0.0871], ["Ge", 0.7533, 0.2523, 0.0803], ["Ge", 0.5069, 0.4985, 0.0845], ["Ge", 0.7521, 0.7496, 0.0837], ["Ge", 0.3633, 0.1185, 0.0458], ["Ge", 0.367, 0.6288, 0.0481], ["Ge", 0.882, 0.1256, 0.0311], ["Ge", 0.8759, 0.6237, 0.0374], ["Si", 0.1349, 0.3907, 0.0434], ["Si", 0.1306, 0.8833, 0.0406], ["Si", 0.6359, 0.3909, 0.0347], ["Si", 0.6404, 0.8929, 0.0416], ["Si", 0.2722, 0.9835, 0.9973], ["Si", 0.2306, 0.5394, 0.0015], ["Si", 0.7157, 0.0347, 0.9903], ["Si", 0.7979, 0.4799, 0.9874], ["Ge", 0.0199, 0.2783, 0.9943], ["Ge", 0.0211, 0.7443, 0.9985], ["Ge", 0.4988, 0.2412, 0.0079], ["Ge", 0.4719, 0.7913, 0.0176], ["O", 0.9055, 0.4675, 0.5721], ["Sc", 0.9576, 0.0445, 0.6026], ["Sc", 0.3192, 0.7061, 0.7801], ["O", 0.2124, 0.5982, 0.7497], ["Sc", 0.3999, 0.1292, 0.5207], ["O", 0.0439, 0.511, 0.4836], ["O", 0.2552, 0.386, 0.8021], ["O", 0.4114, 0.6133, 0.6296], ["O", 0.876, 0.031, 0.8707], ["O", 0.2535, 0.1478, 0.474], ["O", 0.1523, 0.1823, 0.8669], ["O", 0.4409, 0.1739, 0.5845], ["O", 0.0929, 0.8595, 0.8714], ["Si", 0.7086, 0.1049, 0.7578], ["Sc", 0.9294, 0.8579, 0.8969], ["O", 0.7705, 0.2079, 0.7301], ["Sc", 0.8144, 0.8259, 0.7671], ["O", 0.6194, 0.02, 0.6084], ["Sc", 0.0438, 0.3647, 0.5563], ["Si", 0.6001, 0.408, 0.8656], ["O", 0.3444, 0.9334, 0.6357], ["O", 0.1298, 0.6286, 0.9834], ["Sc", 0.3053, 0.4421, 0.7438], ["O", 0.0039, 0.7439, 0.7872], ["O", 0.407, 0.7926, 0.7294], ["O", 0.4679, 0.5406, 0.4938], ["O", 0.6112, 0.1398, 0.9865], ["O", 0.1941, 0.0326, 0.7207], ["Sc", 0.9608, 0.1778, 0.8386], ["O", 0.1915, 0.6992, 0.4771], ["Sc", 0.0746, 0.4337, 0.6636], ["O", 0.0515, 0.962, 0.5537], ["O", 0.9066, 0.6995, 0.8734], ["O", 0.3276, 0.4965, 0.9689], ["O", 0.9734, 0.1993, 0.547], ["O", 0.4689, 0.3452, 0.7152], ["O", 0.0859, 0.0552, 0.8058], ["Sc", 0.426, 0.7835, 0.6107], ["Sc", 0.0519, 0.6598, 0.7346], ["Sc", 0.5934, 0.5957, 0.6337], ["O", 0.0523, 0.5264, 0.8744], ["Sc", 0.4134, 0.1665, 0.737], ["O", 0.8188, 0.7624, 0.5657], ["Sc", 0.2523, 0.2185, 0.5944], ["O", 0.4336, 0.5515, 0.7795], ["O", 0.2366, 0.8661, 0.798], ["Sc", 0.1666, 0.1731, 0.6841], ["O", 0.2525, 0.2613, 0.7344], ["O", 0.0172, 0.7023, 0.5335], ["O", 0.1298, 0.1008, 0.6241], ["O", 0.6935, 0.6891, 0.4796], ["O", 0.4188, 0.1176, 0.8875], ["Sc", 0.4277, 0.4122, 0.929], ["Sc", 0.7646, 0.4083, 0.605], ["Sc", 0.9189, 0.8676, 0.5262], ["O", 0.8072, 0.3879, 0.6663], ["O", 0.8205, 0.169, 0.6139], ["O", 0.5003, 0.5073, 0.8821], ["O", 0.3306, 0.3879, 0.4528], ["O", 0.5053, 0.0316, 0.4858], ["O", 0.6627, 0.7272, 0.7511], ["Sc", 0.0814, 0.6887, 0.8453], ["Sc", 0.3985, 0.3878, 0.6552], ["O", 0.7437, 0.1745, 0.4814], ["O", 0.0723, 0.5896, 0.6272], ["O", 0.2328, 0.0481, 0.9557], ["Sc", 0.6556, 0.3344, 0.6951], ["Sc", 0.5301, 0.3371, 0.5721], ["O", 0.7899, 0.1054, 0.8017], ["O", 0.424, 0.2492, 0.9583], ["O", 0.3793, 0.8857, 0.9878], ["O", 0.5999, 0.3103, 0.9045], ["Sc", 0.3202, 0.4126, 0.5217], ["O", 0.6146, 0.5512, 0.6931], ["O", 0.0296, 0.8889, 0.628], ["O", 0.1969, 0.2859, 0.5344], ["O", 0.5219, 0.3423, 0.829], ["O", 0.7148, 0.9981, 0.9426], ["O", 0.1189, 0.3447, 0.6105], ["O", 0.2628, 0.637, 0.8361], ["Si", 0.723, 0.0866, 0.6374], ["Sc", 0.2727, 0.1859, 0.9171], ["Sc", 0.3566, 0.4858, 0.8381], ["O", 0.936, 0.3183, 0.8744], ["Sc", 0.1156, 0.1077, 0.5182], ["O", 0.7222, 0.4694, 0.8526], ["O", 0.2966, 0.3666, 0.8926], ["Sc", 0.9492, 0.8703, 0.6827], ["O", 0.3529, 0.4087, 0.5877], ["Si", 0.7592, 0.0134, 0.8411], ["O", 0.5582, 0.7687, 0.5678], ["Sc", 0.8676, 0.5233, 0.8842], ["O", 0.6961, 0.2934, 0.5622], ["O", 0.8836, 0.7234, 0.7082], ["O", 0.9291, 0.9431, 0.7387], ["O", 0.8826, 0.3596, 0.4542], ["O", 0.8712, 0.8538, 0.4573], ["Sc", 0.2411, 0.5821, 0.6045], ["O", 0.7832, 0.5987, 0.6307], ["O", 0.1076, 0.2839, 0.9485], ["O", 0.5851, 0.7904, 0.6507], ["O", 0.5744, 0.3891, 0.6356], ["O", 0.2593, 0.0593, 0.5545], ["Sc", 0.9118, 0.3296, 0.7368], ["O", 0.0298, 0.2761, 0.6932], ["Sc", 0.1984, 0.9796, 0.8432], ["O", 0.9782, 0.5012, 0.7145], ["O", 0.3337, 0.214, 0.6547], ["O", 0.8163, 0.9883, 0.5572], ["Sc", 0.4669, 0.082, 0.6397], ["O", 0.9646, 0.8175, 0.9556], ["Sc", 0.7939, 0.1637, 0.54], ["O", 0.2597, 0.7557, 0.5886], ["Sc", 0.8089, 0.5588, 0.6934], ["O", 0.1885, 0.5413, 0.5416], ["Sc", 0.6995, 0.8589, 0.5961], ["O", 0.6295, 0.16, 0.6666], ["O", 0.6362, 0.0705, 0.8603], ["Sc", 0.0921, 0.9252, 0.7615], ["O", 0.1237, 0.8122, 0.7091], ["O", 0.3673, 0.8581, 0.4526], ["Sc", 0.4917, 0.1654, 0.8292], ["Sc", 0.1845, 0.9234, 0.5956], ["O", 0.2486, 0.4583, 0.6777], ["O", 0.0046, 0.2745, 0.7867], ["Sc", 0.5794, 0.1328, 0.9176], ["O", 0.4479, 0.0177, 0.7023], ["O", 0.8081, 0.969, 0.6488], ["Sc", 0.5976, 0.6363, 0.5276], ["O", 0.7833, 0.5327, 0.9421], ["O", 0.7594, 0.8801, 0.8241], ["Si", 0.1103, 0.6214, 0.5084], ["Sc", 0.099, 0.3625, 0.8893], ["Sc", 0.5703, 0.8478, 0.7134], ["O", 0.0102, 0.0211, 0.4789], ["O", 0.6935, 0.9675, 0.7411], ["Sc", 0.9273, 0.6354, 0.5909], ["O", 0.5733, 0.148, 0.7706], ["O", 0.6209, 0.519, 0.5722], ["O", 0.8911, 0.3709, 0.9854], ["O", 0.3462, 0.1301, 0.7969], ["Sc", 0.2971, 0.9025, 0.6982], ["Sc", 0.6054, 0.5583, 0.7547], ["O", 0.7475, 0.4486, 0.7442], ["O", 0.4534, 0.2991, 0.5169], ["Sc", 0.1853, 0.2253, 0.7909]]}, "definitions": "The barrier for holes is the channel's valence edge less the insulator's, and that for electrons is the insulator's conduction edge less the channel's. By our own rule, the glass's valence edge passes over one filled level for every 20 anions, which in oxides usually puts it 0.2 to 0.7 eV under the highest, and with nitrogen can put it further. Its conduction edge passes over up to as many empty levels that are spread over fewer than ten atoms.", "run_times": ["r²SCAN and HSE06 on the channel's crystal in our DFT code (8 atoms): 227 s on 16 vCPUs (AMD EPYC).", "melt, quench and vibrations of the glass with PET-MAD, 6 runs (107 atoms): 1,843 to 2,151 s each on 4 vCPUs (AMD EPYC).", "r²SCAN relaxation of the glass in our DFT code, 6 runs (107 atoms): 164 to 900 s each on 16 vCPUs (AMD EPYC, Intel Xeon).", "levels of the glass in our DFT code, once with HSE06 and twice with dielectric-dependent PBE0, 6 runs (107 atoms): 231 to 603 s each on 16 vCPUs (AMD EPYC, Intel Xeon).", "melt and quench of the insulator on the channel with PET-MAD, 10 runs (234 atoms): 525 to 1,523 s each on 16 vCPUs (AMD EPYC, Intel Xeon).", "r²SCAN relaxation of the stack in our DFT code, 10 runs (234 atoms): 217 to 832 s each on 16 vCPUs (AMD EPYC, Intel Xeon)."]}